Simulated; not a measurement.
{"step": "NH2* + O* → NH* + OH*", "covered_by": "O*, 12 in the cell, or 13.2 a nm²", "face": "CoAl(110)", "about": "Part of a network of reactions for the thermal atomic layer deposition of CoAl on itself. The slab was cut from the crystal at rev-vdW-DF2's lattice (a = 2.839 Å), and is 6.2 Å thick, with its lowest 50% of atoms held and Al and Co outermost. It's the face that NiAl and RhAl have lowest in rev-vdW-DF2, and its surface energy is 5% above that of CoAl's own lowest, (210), at the middle of the film's range of chemical potentials. In rev-vdW-DF2's tests of this slab with Cl, CO and an adatom, a finer k-mesh than the energies' moved an energy of adsorption by up to 0.02 eV (0.8%), a wider cell (where the site was the same) by 0.006 eV (0.3%), and more held layers by 0.04 eV (1.9%), where the percentages are of those energies' mean size. The clean slab has no moment in rev-vdW-DF2, but r²SCAN+rVV10 has a magnetic state that is 41 meV an atom lower, which isn't used.", "method": "Plane-wave PAW DFT in our DFT code. rev-vdW-DF2 made the structures and vibrations, from starts that learned potentials proposed, and r²SCAN+rVV10, optB88-vdW and RPBE are single points on those structures. optB88-vdW is close kin to rev-vdW-DF2, so their agreement shows little. RPBE has no dispersion, so it binds large fragments too weakly, to the slab and to each other. A star marks what is adsorbed. Energies are electronic, with no zero-point energy unless they say so. PET-MAD ran with D3 dispersion. The slab is Al32Co32, with its lowest 32 atoms held, in a cell of 0.91 nm² by 22.5 Å, with a dipole correction. Its k-mesh is 2×2 shifted for structures and 3×3 shifted for energies, which are extrapolated from a Gaussian smearing of 0.2 eV. Each energy had a search for lower electronic states. rev-vdW-DF2's also tested for a magnet, and the other methods have spin only where it found one. In a bond or a structure the slab's atoms are marked (s) and the layer's (l), and z is from the slab's highest atom under the layer alone. Atoms count as bonded within 1.22 times the sum of their covalent radii plus 0.1 Å, and hollows of different stacking aren't told apart. Wavenumbers are with the slab held still, so by the reduced mass the stretch of a bond to one of its atoms is too low, by up to about half where that atom is much the lighter. The layer is held still too, so the stretch of a heavy atom's bond to one of its light atoms can be several times too low. The layer's copies are spectators, and whatever the equation names is added to them. Every structure has that same count, which stay whole on the slab but are arranged anew, and its energy is taken against the layer alone, as its own search arranged it, which needn't be the lowest way. What is added can squeeze the spectators into the rest of a small cell, which can cost more than on a wide face at this coverage. Only a metal atom that is added, bare or in a complex, may bond to spectators, and not if one of its ligands is their like. Any other bond to one counts as another species, and so as another step. Whether such a layer would form, or last at a process's temperature, isn't tested here. Each reactant and product is at its lowest found, in a cell of its own with the whole layer.", "the_layer_alone_in_rev-vdW-DF2": {"copies_by_their_bonds": {"O to 2 Al and 1 Co": 8, "O to 2 Al and 2 Co": 4}, "it_rebuilds_the_face": "It moves atoms of the slab by up to about 1.2 Å."}, "search": "The learned potential PET-MAD began 18 scans and 40 guesses with the bonds half made, tried tops in 80 further arrangements of the spectators, and refined the lowest.", "known_errors": ["Against 15 barriers of small molecules on Ru, Rh, Ir and NiAl, derived from measurements (three are those of functionals that match molecular beams, one of them RPBE), the mean absolute error was 0.41 eV (46% of the mean size) in rev-vdW-DF2, 0.50 (55%) in r²SCAN+rVV10, 0.35 (39%) in optB88-vdW and 0.16 (18%) in RPBE. On average rev-vdW-DF2 put the 7 from the gas 0.56 eV (77%) too low, the 5 splittings on the surface 0.29 eV (31%) too low and the 3 recombinations 0.28 eV (22%) too high. In rev-vdW-DF2, 29 differences between them of over 0.2 eV (0.87 on average) were 58% off, and 86% had the right sign. So rev-vdW-DF2 missed our pass mark (0.2 eV and 25%, with differences under 50% off and 85% right in sign). RPBE met it. Trends between faces are barely tested. No measured case had a halogen, a precursor or a large ligand, or was on Mo or a silicide.", "That check is of clean faces. Among spectators only two values were checked, water's binding among O on Ru and CO's barrier to burning among O on Rh (with 0.44 of a layer, against the measured 0.5), and the mean absolute error was 0.18 eV (20% of the mean size) in rev-vdW-DF2, 0.33 (37%) in r²SCAN+rVV10, 0.18 (21%) in optB88-vdW and 0.27 (30%) in RPBE. These are too few for a pass.", "A lower arrangement may exist. A fragment that is no step's reactant has seldom had such a start.", "Of 161 random states and tops on covered faces, a search twice as long from another seed found one lower by over 0.1 eV for 29 (18%), by 1.12 eV at most, and only a higher one for 25. It found one for 1 of the 2 that had none.", "In 14 random cases with no spin in the narrower cells, VASP's r²SCAN+rVV10 gave the saddles' heights over their two ends within 0.008 eV of this program's on average (1.0% of their mean size), and 0.04 eV at worst."], "outcome": "Its barrier is unknown, which doesn't show that the step is slow. At the top that was found, a spectator had reacted or been pushed off, or an atom of the slab had left its site. That may mean that the layer leaves it no room or reacts with it, or only that the search failed.", "notes": ["NH2* has no energy on this layer, as no calculation of it there had given one."], "doubts": ["Some of these results are doubtful; see the notes after them."], "notes_on_the_results": {"doubts": ["O*, with the layer, moves an atom of the slab by about 1.36 Å, so it doesn't simply lie on the face as that was cut.", "O* has a moment, but r²SCAN+rVV10 would make the whole slab a magnet. So that method ran without spin, and its energy includes rev-vdW-DF2's change with spin, of -0.18 eV.", "In rev-vdW-DF2 5 of 6 starts of O* didn't stay as they were. The lowest of those moved an atom of the surface by 1.9 Å, 1.48 eV below the given state, which may be short-lived.", "OH*, with the layer, moves an atom of the slab by about 1.8 Å, so it doesn't simply lie on the face as that was cut.", "OH* has a moment, but r²SCAN+rVV10 would make the whole slab a magnet. So that method ran without spin, and its energy includes rev-vdW-DF2's change with spin, of -0.17 eV.", "In rev-vdW-DF2 1 of 2 starts of OH* didn't stay as they were. The lowest of those moved an atom of the surface by 2.0 Å, 0.15 eV below the given state, which may be short-lived."]}, "run_times": ["a search for a fragment's layers with the learned potential PET-MAD (80 atoms): 2,320 s on 16 vCPUs (AMD EPYC).", "anneals by molecular dynamics, and relaxations with a learned potential, and not DFT (76 atoms): 79 s on one shared H100.", "relaxations with a learned potential, and not DFT (76 atoms): 3 s on one shared H100.", "rev-vdW-DF2 relaxation of a slab in our DFT code, 5 runs (76 atoms): 44 to 273 s each on 16 vCPUs (AMD EPYC).", "rev-vdW-DF2 single point on a slab in our DFT code, with a search for lower electronic states, 8 runs (76 to 80 atoms): 22 to 1,445 s each on 16 vCPUs (AMD EPYC, Intel Xeon).", "a search for a fragment's poses with the learned potential PET-MAD (67 atoms): 90 s on 16 vCPUs (AMD EPYC).", "a search for a step's saddles with the learned potential PET-MAD, 2 runs (68 to 80 atoms): 633 to 1,683 s each on 16 vCPUs (AMD EPYC).", "a search for a fragment's poses among spectators with the learned potential PET-MAD (79 atoms): 403 s on 16 vCPUs (AMD EPYC).", "rev-vdW-DF2 search for a saddle and its ends in our DFT code, with the learned potential PET-MAD choosing the steps, 2 runs (80 atoms): 842 to 5,893 s each on 16 vCPUs (AMD EPYC, Intel Xeon).", "r²SCAN+rVV10 single point on a slab in our DFT code, with a search for lower electronic states, 3 runs (76 to 80 atoms): 68 to 167 s each on 16 vCPUs (AMD EPYC).", "optB88-vdW single point on a slab in our DFT code, with a search for lower electronic states, 3 runs (76 to 80 atoms): 255 to 657 s each on 16 vCPUs (AMD EPYC, Intel Xeon).", "RPBE single point on a slab in our DFT code, with a search for lower electronic states, 3 runs (76 to 80 atoms): 166 to 824 s each on 16 vCPUs (AMD EPYC, Intel Xeon).", "rev-vdW-DF2 force constants of an adsorbate by finite differences in our DFT code, 2 runs (80 atoms): 375 to 405 s each on 16 vCPUs (AMD EPYC, Intel Xeon)."]}